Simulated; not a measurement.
{"formula": "Sr2TaVO6", "space_group": "I4/m", "property": "magnetocrystalline anisotropy and orbital moments", "method": {"name": "r²SCAN with spin–orbit coupling, in the projected form, by second variation", "program": "dft", "known_error": "Our tests hardly cover such a crystal, and so don't give its error. r²SCAN has no unique form for spins that can tilt. On 60 random magnets with small cells, in the DFT code but with older PAW data and coarser k-meshes, the spin–orbit part in its multicollinear form, which we trust less, differed from the projected form's by a median of 21%, and had the other sign for 6. In the projected form, second variation came within 10% of self-consistent runs for 56 of the 58 of those that had both."}, "notes": ["Spin–orbit coupling is added to the collinear state by second variation. In r²SCAN the spin moments within atomic spheres are V ±1.44 μB. This calculation leaves out the U, so its moments and gap differ from the ground state's. Without spin–orbit coupling, and on a rough k-mesh, the gap is about 0.2 eV.", "With so heavy an element, second variation can be a third off a self-consistent result.", "None of the insulators with first-row d³ or high-spin d⁵ ions that we set against measurement had a measured anisotropy over 0.3 meV per magnetic atom. Where the calculated one was larger, PBE and r²SCAN have differed by as much as a factor of two or three.", "The anisotropy is for 0 K, and includes the dipolar energy. We haven't tested the orbital moments against measurements.", "The remaining notes are on the crystal's structure and ground state.", "In our tests on oxides, the gap in r²SCAN with a U missed measured ones by 0.5 eV on average, and was about as often too wide as too narrow.", "r²SCAN+U can choose the wrong magnetic order, or give one to a crystal that really has none.", "With a U, an order of the d orbitals can distort a crystal far more than it really does."], "caution": "Some of these results are doubtful; see the notes after them.", "structure": {"cell": {"a": 5.548, "c": 8.092}, "sites": [["Sr", "4d", 0, 0.5, 0.25], ["Ta", "2a", 0, 0, 0], ["V", "2b", 0, 0, 0.5], ["O", "4e", 0, 0, 0.2447], ["O", "8h", 0.2141, 0.286, 0]], "relaxed_in": "r²SCAN+U (U = 1 eV on V)", "starting_structure": "a calculated one from the Open Quantum Materials Database"}, "values": {"anisotropy_constant_MJ_per_m3": -0.48, "anisotropy_energy_meV_per_magnetic_atom": -0.37, "easy_plane_at_right_angles_to": "c", "direction_is_clear_of_the_known_error": null, "orbital_moments_μB": {"spins along c": {"V": 0.001}, "spins along [0.82 1 0]": {"V": -0.057}}}, "ground_state": {"method": "r²SCAN+U", "program": "dft", "energy_above_hull_meV_per_atom": 0, "magnetic_order": "antiferromagnetic"}, "notes_on_the_results": {"notes": ["In the calculated order, spins are parallel out to 5.55 Å, and opposed in all of the V–V pairs at 5.64 Å and in none at 7.85 Å. The real crystal's pattern can be another.", "These values may be far off, even in sign, since it is an insulator whose V has 2 of one spin's d orbitals, and none of the other's, over 80% full.", "The spins come out lying in the plane at right angles to c. Along c they cost 0.373 meV per magnetic atom more, so K = −0.48 MJ/m³.", "In meV per magnetic atom, the energy along [0.82 1 0] less that along c is made of −0.370 from spin–orbit coupling in second variation and −0.003 from the dipolar fields between the atoms (without a sample's shape). Half the change in each element's spin–orbit energy is Sr +0.003, Ta −0.106, V −0.257, O −0.007. That splits what two elements cause together equally between them, and would add up to the first part if second order were exact.", "Orbital moments are means over a site's atoms, projected on orthogonalised (Löwdin) atomic orbitals, in second variation, and positive where parallel to the atom's spin.", "The dipolar part is summed over the spin density of the run without spin–orbit coupling. It leaves out each atom's field on itself, taking an atom to be all the points that lie nearest to it. With touching spheres as the atoms, it would be −0.002 meV per magnetic atom, in place of −0.003.", "In its projected form, r²SCAN sees the spin density only along the direction that is being tested, so a tilt of the spins away from that direction has no exchange field.", "The finest k-mesh has 512 points, with a smearing of 0.05 eV. The directions are compared by their free energies at that smearing. The PAW data and the cutoff, of 594 eV, are the defaults of the DFT code.", "The remaining notes are on the crystal's structure and ground state.", "The crystal's relaxation began in space group C2/m with 10 atoms in the primitive cell, and ended within 0.03 Å of the higher symmetry of space group I4/m.", "Against the structure on which the magnetic orders were first compared, the lowest one's relaxation strains the crystal by up to 1.8% and shifts atoms by up to 0.21 Å."]}, "run_times": {"this_property": ["r²SCAN single point (20 atoms, 64 k-points, spin-polarised): 52 s on 4 vCPUs (Intel Xeon).", "NumPy and SciPy, dipolar sum over the spin density: 13 s on 4 vCPUs (Intel Xeon).", "r²SCAN single point with force-theorem magnetic anisotropy, continued from the converged state, 2 runs (20 atoms, 64 k-points, spin-polarised): 3.3 min and 14 min (512-point k-mesh for the non-self-consistent bands) on 4 vCPUs (Intel Xeon).", "Together these used 72 vCPU-minutes."]}}